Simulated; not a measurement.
{"formula": "Cs2Li2TiS4", "space_group": "P4_2/mcm", "property": "electric field gradients and quadrupole couplings", "method": {"name": "r²SCAN+rVV10", "program": "dft", "known_error": "In our tests on 74 crystals, 83 quadrupole couplings of various elements lay typically 10% from the measured ones, and within 25% four times in five, though small ones can be far off."}, "notes": ["The gradients are for atoms at rest. Vzz is the tensor's principal value of largest size. A coupling is the size of eQVzz/h, for the isotope's tabulated quadrupole moment Q (Stone, IAEA, INDC(NDS)-0833, 2021).", "The remaining notes are on the crystal's structure and ground state.", "The gap in r²SCAN+rVV10 is typically 20 to 30% too narrow, by our tests."], "structure": {"cell": {"a": 5.978, "c": 13.423}, "sites": [["Cs", "4i", 0.27, 0.27, 0], ["Li", "4e", 0, 0.5, 0.25], ["Ti", "2b", 0, 0, 0.25], ["S", "8o", 0.222, 0.222, 0.3435]], "relaxed_in": "r²SCAN+rVV10", "starting_structure": "a guess, made by putting other elements into another crystal's structure, and relaxing or resizing it with learned potentials"}, "values": {"sites": {"Cs": {"Vzz_1e21_V_per_m2": -2.54, "asymmetry": 0.57, "isotope": "133Cs", "quadrupole_coupling_size_MHz": 0.211, "highest_NQR_line_MHz": 0.044}, "Li": {"Vzz_1e21_V_per_m2": 0.068, "asymmetry": 0.66, "isotope": "7Li", "quadrupole_coupling_size_MHz": 0.066, "highest_NQR_line_MHz": 0.035}, "Ti": {"Vzz_1e21_V_per_m2": 0.56, "asymmetry": 0.0, "Vzz_axis": "along c", "isotope": "49Ti", "quadrupole_coupling_size_MHz": 3.37, "highest_NQR_line_MHz": 0.722}, "S": {"Vzz_1e21_V_per_m2": 1.04, "asymmetry": 0.35, "isotope": "33S", "quadrupole_coupling_size_MHz": 1.74, "highest_NQR_line_MHz": 0.888}}}, "ground_state": {"method": "r²SCAN+rVV10", "program": "dft", "energy_above_hull_meV_per_atom": 0, "magnetic_order": "none"}, "run_times": {"this_property": ["r²SCAN+rVV10 single point with electric field gradients (18 atoms, 100 k-points): 52 s on 4 vCPUs (Intel Xeon)."]}}